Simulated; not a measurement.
{"formula": "Au2P2S6", "space_group": "C2/m", "property": "plasma frequency and Fermi velocity", "method": {"name": "r²SCAN+rVV10", "program": "The DFT code and BoltzTraP2 26.3.1", "known_error": "In our tests on 28 metals, its plasma frequencies missed the measured ones by 13% in the median and were mostly too high, most of all in the magnets Fe and FeSn, at 1.7 and 2.6 times the measured."}, "notes": ["BoltzTraP2 interpolated the bands from 12690 irreducible k-points. The sums over the Fermi surface are at 300 K, without spin–orbit coupling. The plasma frequency is Drude's, unscreened. All electrons are taken to have one mean free path λ, which isn't calculated. Correlations that make electrons heavier are left out."], "caution": "Some of these results are doubtful; see the notes after them.", "values": {"plasma_frequency_eV": 0.83, "rms_fermi_velocity_1e5_m_per_s": 2.33, "resistivity_times_mean_free_path_1e-16_ohm_m2": 207, "lowest_plasma_frequency_eV": 0.33, "highest_plasma_frequency_eV": 1.33, "resistivity_times_mean_free_path_along_best_axis_1e-16_ohm_m2": 95.8, "resistivity_times_mean_free_path_along_worst_axis_1e-16_ohm_m2": 660}, "structure": {"cell": {"a": 6.427, "b": 10.285, "c": 7.199, "beta": 114.42}, "sites": [["Au", "4g", 0, 0.1827, 0], ["P", "4i", 0.4599, 0, 0.8314], ["S", "4i", 0.2375, 0, 0.2117], ["S", "8j", 0.2155, 0.3366, 0.2775]], "relaxed_in": "r²SCAN+rVV10", "starting_structure": "a calculated one from the Open Quantum Materials Database"}, "ground_state": {"method": "r²SCAN+rVV10", "program": "dft", "energy_above_hull_meV_per_atom": 38, "magnetic_order": "none"}, "notes_on_the_results": {"notes": ["The plasma frequency is 1.33 eV along b, 0.45 at 9° from a and 0.33 at 9° from the normal to the ab plane, with a root mean square of 0.83. On their own k-mesh, these sums have 0.11 states per eV and atom at the Fermi level.", "The resistivity times λ is 95.8 × 10⁻¹⁶ Ω m² along b, 395 at 4° from a and 660 at 4° from the normal to the ab plane, with a harmonic mean of 207.", "In this method it has few carriers, whose number rests on a slight overlap of the bands, so these figures are only rough.", "The remaining notes are on the crystal's structure and ground state.", "The ground state's bands, in r²SCAN+rVV10, touch or overlap only slightly, and that functional can close a real gap."]}, "run_times": {"this_property": ["r²SCAN+rVV10 single point with band energies, 21 runs (10 atoms, 192 k-points): from 10 s (bands at 109 k-points) to 36 s (bands at 1,813 k-points) on 16 vCPUs (AMD EPYC), summing to 8.2 min.", "BoltzTraP2, band interpolation and Boltzmann transport, 4 runs (10 atoms, 2 bands): from 3 s (109 irreducible k-points) to 19 s (2,090 irreducible k-points) on 4 vCPUs (AMD EPYC), summing to 28 s.", "BoltzTraP2, band interpolation and Boltzmann transport, 2 runs (10 atoms, 2 bands): 2.1 min (6,061 irreducible k-points) and 11 min (12,690 irreducible k-points) on 32 vCPUs.", "Together these used 9.3 vCPU-hours."]}}